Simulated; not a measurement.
{"formula": "NbMn4Ir", "space_group": "F-43m", "property": "orbital make-up of the electronic states", "method": {"name": "r²SCAN, with Löwdin's projections of the states", "program": "our DFT code", "known_error": "In our tests on 61 crystals, our DFT code and VASP agreed within 0.05 eV on a centre and 1 point on a share nine times in ten, but another choice of orbitals often changes a share by 10 to 60% of itself, and typically moves a centre by 0.1 eV, or by 0.3 for an early metal's d and 0.7 for a metal's p."}, "notes": ["Our DFT code projects the states on free atoms' orbitals, made orthogonal by Löwdin's method, and our own script averages over energy, so counts and shares are approximate.", "A shell's centre is the mean energy of the middle 80% of its filled states, over all its element's atoms, and its marks are the means around their 10% and 90% points. Its count includes its share of the bonds, so a formally empty shell has one too.", "Energies are from the Fermi level, and states are counted down to −12 eV, or −17 for Nb 4d. A shell may have gaps between its marks, so its centre is a mean and needn't be a level. Weight in a distant band can pull a mark far out, and the centre too.", "Densities of states are of both spins, and are converged to about 5%, except beside narrow peaks and in dips. Those at the Fermi level are averaged over about 0.1 eV, so beside a steep edge they take in its tail.", "The rest of the states lies in shells that aren't named, such as most elements' outer s, or in no orbital, as between the atoms. Most metals' empty p shells aren't projected on, so their neighbours' counts and shares take in part of that weight.", "These states are calculated without spin–orbit coupling, which would split Ir 5d.", "The remaining notes are on the crystal's structure and ground state.", "r²SCAN can give a metal moments that are too large, or that the real one lacks, and can choose the wrong order."], "caution": "The crystal's structure or ground state is in some doubt; see the notes after the results.", "values": {"filled_shells": {"Nb 4d": {"electrons_per_atom": 4.4, "centre_eV": -2.49, "lower_mark_eV": -5.0, "upper_mark_eV": -0.7}, "Mn 3d": {"electrons_per_atom": 5.7, "centre_eV": -2.65, "lower_mark_eV": -4.6, "upper_mark_eV": -0.8}, "Ir 5d": {"electrons_per_atom": 8.0, "centre_eV": -3.03, "lower_mark_eV": -4.8, "upper_mark_eV": -0.9}}, "states_at_the_fermi_level_per_eV_per_atom": 0.57, "mean_states_per_eV_per_atom_in_ranges_from_the_fermi_level": {"−1.5 to 0 eV": 1.07, "−0.3 to 0 eV": 0.59, "0 to 0.3 eV": 0.74, "0 to 1.5 eV": 0.93}, "shares_at_the_fermi_level_percent": {"Mn 3d": 66, "Nb 4d": 15, "Ir 5d": 11, "the rest": 8}, "states_at_the_fermi_level_per_eV_per_atom_of_its_element": {"Nb 4d": 0.5, "Mn 3d": 0.56, "Ir 5d": 0.38}}, "structure": {"cell": {"a": 6.915}, "sites": [["Nb", "4a", 0, 0, 0], ["Mn", "16e", 0.6234, 0.6234, 0.6234], ["Ir", "4c", 0.25, 0.25, 0.25]], "relaxed_in": "r²SCAN", "starting_structure": "a calculated one from the Alexandria database"}, "ground_state": {"method": "r²SCAN", "program": "our DFT code", "energy_above_hull_meV_per_atom": 181, "magnetic_order": "antiferromagnetic"}, "notes_on_the_results": {"notes": ["Within 1.5 eV of the Fermi level the density of states, per eV and atom and averaged over about 0.1 eV, is highest (1.64) at −1.20 eV. Within 1.5 eV of the Fermi level it is lowest (0.54) at +0.35 eV.", "The remaining notes are on the crystal's structure and ground state.", "In its magnetic order, a distortion strains the crystal by up to 1.4% and shifts atoms by up to 0.05 Å, which is averaged out in the structure that is given."]}, "run_times": {"this_property": ["Our DFT code, r²SCAN single point with density of states (12 atoms, 245 k-points, 1,960-point k-mesh for the density of states, spin-polarised): 53 s on 16 vCPUs (AMD EPYC)."]}}